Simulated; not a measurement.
{"formula": "Ca2Pd6Bi", "space_group": "C2/m", "property": "orbital make-up of the electronic states", "method": {"name": "r²SCAN, with Löwdin's projections of the states", "program": "our DFT code", "known_error": "In our tests on 61 crystals, our DFT code and VASP agreed within 0.05 eV on a centre and 1 point on a share nine times in ten, but another choice of orbitals often changes a share by 10 to 60% of itself, and typically moves a centre by 0.1 eV, or by 0.3 for an early metal's d and 0.7 for a metal's p."}, "notes": ["Our DFT code projects the states on free atoms' orbitals, made orthogonal by Löwdin's method, and our own script averages over energy, so counts and shares are approximate.", "A shell's centre is the mean energy of the middle 80% of its filled states, over all its element's atoms, and its marks are the means around their 10% and 90% points. Its count includes its share of the bonds, so a formally empty shell has one too.", "Energies are from the Fermi level, and states are counted down to −12 eV, or −17 for Bi 6s and Bi 6p. A shell may have gaps between its marks, so its centre is a mean and needn't be a level. Weight in a distant band can pull a mark far out, and the centre too.", "Densities of states are of both spins, and are converged to about 5%, except beside narrow peaks and in dips. Those at the Fermi level are averaged over about 0.1 eV, so beside a steep edge they take in its tail.", "The rest of the states lies in shells that aren't named, such as most elements' outer s, or in no orbital, as between the atoms. Most metals' empty p shells aren't projected on, so their neighbours' counts and shares take in part of that weight.", "The empty d shell of Ca is projected on for the shares, and not for the counts.", "The d shell of Ca is wide enough to take in part of the neighbours' states, so its weight at the Fermi level can be too high.", "These states are calculated without spin–orbit coupling, which would split Bi 6p."], "values": {"filled_shells": {"Pd 4d": {"electrons_per_atom": 9.4, "centre_eV": -2.72, "lower_mark_eV": -4.2, "upper_mark_eV": -1.2}, "Bi 6s": {"electrons_per_atom": 1.7, "centre_eV": -11.87, "lower_mark_eV": -12.2, "upper_mark_eV": -5.4}, "Bi 6p": {"electrons_per_atom": 3.4, "centre_eV": -4.03, "lower_mark_eV": -5.6, "upper_mark_eV": -0.9}}, "states_at_the_fermi_level_per_eV_per_atom": 0.48, "mean_states_per_eV_per_atom_in_ranges_from_the_fermi_level": {"−1.5 to 0 eV": 0.82, "−0.3 to 0 eV": 0.43, "0 to 0.3 eV": 0.48, "0 to 1.5 eV": 0.38}, "shares_at_the_fermi_level_percent": {"Pd 4d": 46, "Bi 6p": 17, "Ca 3d": 10, "Bi 6s": 2, "the rest": 26}, "states_at_the_fermi_level_per_eV_per_atom_of_its_element": {"Ca 3d": 0.21, "Pd 4d": 0.33, "Bi 6s": 0.08, "Bi 6p": 0.72}}, "structure": {"cell": {"a": 9.91, "b": 5.701, "c": 6.461, "beta": 103.87}, "sites": [["Ca", "4i", 0.3602, 0, 0.1744], ["Pd", "4i", 0.1191, 0, 0.6738], ["Pd", "8j", 0.1406, 0.2628, 0.3269], ["Bi", "2a", 0, 0, 0]], "relaxed_in": "r²SCAN", "starting_structure": "a calculated one from the Alexandria database"}, "ground_state": {"method": "r²SCAN", "program": "our DFT code", "energy_above_hull_meV_per_atom": 46, "magnetic_order": "none"}, "notes_on_the_results": {"notes": ["Within 1.5 eV of the Fermi level the density of states, per eV and atom and averaged over about 0.1 eV, is highest (1.66) at the lower end of that range. Within 1.5 eV of the Fermi level it is lowest (0.15) at +0.75 eV."]}, "run_times": {"this_property": ["Our DFT code, r²SCAN single point with density of states, 2 runs (9 atoms, 384 k-points, 2,156-point k-mesh for the density of states): 46 to 53 s each on 16 vCPUs (AMD EPYC).", "Of these, the runs added for the analysis of the shells (methods run: r²SCAN) used 12 vCPU-minutes.", "Of these, the runs added for the analysis of the Fermi level (methods run: r²SCAN) used 14 vCPU-minutes.", "A calculation may also rest on runs that weren't added for it."]}}